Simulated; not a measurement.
{"material": "amorphous P₀.₆Ta₀.₄O₂.₅ on GaN", "family": "amorphous insulators on GaN and silicon carbide", "design": {"channel": "GaN", "host": "P", "guest": "Ta", "share": 0.4, "nitrogen": 0}, "what": "one periodic stack of amorphous P₀.₆Ta₀.₄O₂.₅ and GaN(0001), with two interfaces", "formula": "Ga120Ta12H18N120O84P18", "method": "Quenched from the melt with the learned potential PET-MAD, and partly relaxed in r²SCAN with the channel's inner planes held. The barriers use this stack's line-up, HSE06 edges for the channel, and dielectric-dependent PBE0 edges for the vibrating glass. The channel is two mirrored halves, whose backs are capped with hydrogen and face each other across a gap.", "check_against_measurements": {"summary": "Barriers for holes were compared with 18 photoemission values from three groups, mostly of simple oxides on GaN. A change of insulator within one group's values was 0.63 eV off, against 1.03 eV for predicting no change, but among the metal oxides alone it was hardly better than predicting no change. Barriers for electrons failed the same check (1.6 eV off, no better than no change), and oxynitrides, the interface's own dipole and the other properties are unchecked.", "properties": {"barrier for holes": {"bar": "missed, with an error in a change of 0.63 eV, where 0.5 was allowed and predicting no change gives 1.03", "least_change_taken_as_resolved": "0.65 eV"}}, "failed": {"barrier for electrons": "an error in a change of 1.63 eV, against a bar of 0.50 and 1.60 for predicting no change"}}, "caveats": ["The hybrid's gaps of these glasses can miss those of real films by about 2 eV either way. Silica's is 9.9 eV against a measured 8.9 (Afanas'ev and Stesmans, 2000), and MgO's barriers on GaN are 2.3 eV for holes and 0.1 for electrons, against a measured 1.2 and 2.8 (Supardan and colleagues, 2019)."], "caution": "Some of these results are doubtful; see the notes after them.", "quench_ps": 13.8, "barriers_ev": {"electrons": 2.649, "holes": 0.854}, "r2scan_gap_at_one_k_point_ev": 1.643, "largest_force_left_ev_angstrom": 0.052, "structure_from_learned_potential": {"lattice_angstrom": [[9.567, 5.524, 0.0], [-9.567, 5.524, 0.0], [0.0, 0.0, 46.623]], "sites_fractional": [["Ga", 0.9965, 0.4947, 0.601], ["Ga", 0.1592, 0.8286, 0.5976], ["Ga", 0.9979, 0.9954, 0.6053], ["Ga", 0.1677, 0.3327, 0.5985], ["Ga", 0.3271, 0.6661, 0.6033], ["Ga", 0.3281, 0.1604, 0.5967], ["Ga", 0.4958, 0.4932, 0.6008], ["Ga", 0.6568, 0.8225, 0.604], ["Ga", 0.4892, 0.9938, 0.6035], ["Ga", 0.6589, 0.3284, 0.601], ["Ga", 0.8287, 0.6708, 0.6056], ["Ga", 0.8277, 0.1633, 0.6015], ["N", 0.1604, 0.6586, 0.5871], ["N", 0.33, 0.9949, 0.5859], ["N", 0.1595, 0.1605, 0.5873], ["N", 0.3339, 0.5039, 0.5881], ["N", 0.4968, 0.8308, 0.5894], ["N", 0.4967, 0.3302, 0.5855], ["N", 0.6623, 0.6625, 0.5884], ["N", 0.827, 0.993, 0.5913], ["N", 0.6586, 0.16, 0.5888], ["N", 0.829, 0.4997, 0.5907], ["N", 0.9935, 0.8288, 0.5859], ["N", 0.9957, 0.3274, 0.5875], ["Ga", 0.1664, 0.6652, 0.5457], ["Ga", 0.3339, 0.9991, 0.5449], ["Ga", 0.1644, 0.1645, 0.5455], ["Ga", 0.3345, 0.5019, 0.546], ["Ga", 0.5, 0.8331, 0.547], ["Ga", 0.5003, 0.3338, 0.5448], ["Ga", 0.6671, 0.6667, 0.5466], ["Ga", 0.8328, 0.9982, 0.5475], ["Ga", 0.6648, 0.1652, 0.5465], ["Ga", 0.8329, 0.5016, 0.5472], ["Ga", 0.9984, 0.8327, 0.5454], ["Ga", 0.999, 0.3326, 0.5457], ["N", 0.0, 0.5, 0.5324], ["N", 0.1667, 0.8333, 0.5324], ["N", 0.0, 0.0, 0.5324], ["N", 0.1667, 0.3333, 0.5324], ["N", 0.3333, 0.6667, 0.5324], ["N", 0.3333, 0.1667, 0.5324], ["N", 0.5, 0.5, 0.5324], ["N", 0.6667, 0.8333, 0.5324], ["N", 0.5, 0.0, 0.5324], ["N", 0.6667, 0.3333, 0.5324], ["N", 0.8333, 0.6667, 0.5324], ["N", 0.8333, 0.1667, 0.5324], ["Ga", 0.0, 0.5, 0.4904], ["Ga", 0.1667, 0.8333, 0.4904], ["Ga", 0.0, 0.0, 0.4904], ["Ga", 0.1667, 0.3333, 0.4904], ["Ga", 0.3333, 0.6667, 0.4904], ["Ga", 0.3333, 0.1667, 0.4904], ["Ga", 0.5, 0.5, 0.4904], ["Ga", 0.6667, 0.8333, 0.4904], ["Ga", 0.5, 0.0, 0.4904], ["Ga", 0.6667, 0.3333, 0.4904], ["Ga", 0.8333, 0.6667, 0.4904], ["Ga", 0.8333, 0.1667, 0.4904], ["N", 0.1667, 0.6667, 0.4767], ["N", 0.3333, 1.0, 0.4767], ["N", 0.1667, 0.1667, 0.4767], ["N", 0.3333, 0.5, 0.4767], ["N", 0.5, 0.8333, 0.4767], ["N", 0.5, 0.3333, 0.4767], ["N", 0.6667, 0.6667, 0.4767], ["N", 0.8333, 1.0, 0.4767], ["N", 0.6667, 0.1667, 0.4767], ["N", 0.8333, 0.5, 0.4767], ["N", 0.0, 0.8333, 0.4767], ["N", 1.0, 0.3333, 0.4767], ["Ga", 0.1667, 0.6667, 0.4347], ["Ga", 0.3333, 1.0, 0.4347], ["Ga", 0.1667, 0.1667, 0.4347], ["Ga", 0.3333, 0.5, 0.4347], ["Ga", 0.5, 0.8333, 0.4347], ["Ga", 0.5, 0.3333, 0.4347], ["Ga", 0.6667, 0.6667, 0.4347], ["Ga", 0.8333, 1.0, 0.4347], ["Ga", 0.6667, 0.1667, 0.4347], ["Ga", 0.8333, 0.5, 0.4347], ["Ga", 0.0, 0.8333, 0.4347], ["Ga", 1.0, 0.3333, 0.4347], ["N", 0.0, 0.5, 0.421], ["N", 0.1667, 0.8333, 0.421], ["N", 0.0, 0.0, 0.421], ["N", 0.1667, 0.3333, 0.421], ["N", 0.3333, 0.6667, 0.421], ["N", 0.3333, 0.1667, 0.421], ["N", 0.5, 0.5, 0.421], ["N", 0.6667, 0.8333, 0.421], ["N", 0.5, 0.0, 0.421], ["N", 0.6667, 0.3333, 0.421], ["N", 0.8333, 0.6667, 0.421], ["N", 0.8333, 0.1667, 0.421], ["Ga", 0.0, 0.5, 0.379], ["Ga", 0.1667, 0.8333, 0.379], ["Ga", 0.0, 0.0, 0.379], ["Ga", 0.1667, 0.3333, 0.379], ["Ga", 0.3333, 0.6667, 0.379], ["Ga", 0.3333, 0.1667, 0.379], ["Ga", 0.5, 0.5, 0.379], ["Ga", 0.6667, 0.8333, 0.379], ["Ga", 0.5, 0.0, 0.379], ["Ga", 0.6667, 0.3333, 0.379], ["Ga", 0.8333, 0.6667, 0.379], ["Ga", 0.8333, 0.1667, 0.379], ["N", 0.1667, 0.6667, 0.3652], ["N", 0.3333, 1.0, 0.3652], ["N", 0.1667, 0.1667, 0.3652], ["N", 0.3333, 0.5, 0.3652], ["N", 0.5, 0.8333, 0.3652], ["N", 0.5, 0.3333, 0.3652], ["N", 0.6667, 0.6667, 0.3652], ["N", 0.8333, 1.0, 0.3652], ["N", 0.6667, 0.1667, 0.3652], ["N", 0.8333, 0.5, 0.3652], ["N", 0.0, 0.8333, 0.3652], ["N", 1.0, 0.3333, 0.3652], ["H", 0.3333, 1.0, 0.3434], ["H", 0.1667, 0.1667, 0.3434], ["H", 0.3333, 0.5, 0.3434], ["H", 0.5, 0.8333, 0.3434], ["H", 0.6667, 0.6667, 0.3434], ["H", 0.6667, 0.1667, 0.3434], ["H", 0.8333, 0.5, 0.3434], ["H", 0.0, 0.8333, 0.3434], ["H", 1.0, 0.3333, 0.3434], ["Ga", 0.0016, 0.5023, 0.004], ["Ga", 0.1715, 0.8383, 0.0011], ["Ga", 0.0084, 0.0056, 0.9996], ["Ga", 0.1735, 0.3355, 0.0029], ["Ga", 0.325, 0.6662, 0.9946], ["Ga", 0.3414, 0.1736, 0.0007], ["Ga", 0.5155, 0.5116, 0.9964], ["Ga", 0.6677, 0.8371, 0.0], ["Ga", 0.5015, 0.0013, 0.0014], ["Ga", 0.675, 0.3357, 0.0008], ["Ga", 0.8399, 0.6696, 0.0022], ["Ga", 0.8328, 0.165, 0.9992], ["N", 0.1704, 0.6713, 0.0143], ["N", 0.3391, 0.0055, 0.0147], ["N", 0.1737, 0.171, 0.0152], ["N", 0.3437, 0.5082, 0.0107], ["N", 0.4947, 0.8281, 0.0126], ["N", 0.5099, 0.3442, 0.012], ["N", 0.6723, 0.6733, 0.0132], ["N", 0.8382, 0.0015, 0.0131], ["N", 0.6699, 0.1676, 0.0145], ["N", 0.8347, 0.5018, 0.0158], ["N", 0.0042, 0.8375, 0.0141], ["N", 0.0017, 0.3303, 0.0135], ["Ga", 0.1689, 0.6684, 0.0558], ["Ga", 0.3344, 0.0008, 0.0561], ["Ga", 0.1674, 0.1665, 0.0563], ["Ga", 0.3366, 0.5034, 0.0544], ["Ga", 0.4982, 0.8315, 0.0548], ["Ga", 0.5015, 0.3356, 0.055], ["Ga", 0.6668, 0.6674, 0.0554], ["Ga", 0.8342, 0.0001, 0.0552], ["Ga", 0.6672, 0.1667, 0.056], ["Ga", 0.8329, 0.5, 0.0568], ["Ga", 0.0009, 0.8343, 0.0559], ["Ga", 0.9994, 0.3316, 0.0559], ["N", 0.0, 0.5, 0.0694], ["N", 0.1667, 0.8333, 0.0694], ["N", 0.0, 0.0, 0.0694], ["N", 0.1667, 0.3333, 0.0694], ["N", 0.3333, 0.6667, 0.0694], ["N", 0.3333, 0.1667, 0.0694], ["N", 0.5, 0.5, 0.0694], ["N", 0.6667, 0.8333, 0.0694], ["N", 0.5, 0.0, 0.0694], ["N", 0.6667, 0.3333, 0.0694], ["N", 0.8333, 0.6667, 0.0694], ["N", 0.8333, 0.1667, 0.0694], ["Ga", 0.0, 0.5, 0.1114], ["Ga", 0.1667, 0.8333, 0.1114], ["Ga", 0.0, 0.0, 0.1114], ["Ga", 0.1667, 0.3333, 0.1114], ["Ga", 0.3333, 0.6667, 0.1114], ["Ga", 0.3333, 0.1667, 0.1114], ["Ga", 0.5, 0.5, 0.1114], ["Ga", 0.6667, 0.8333, 0.1114], ["Ga", 0.5, 0.0, 0.1114], ["Ga", 0.6667, 0.3333, 0.1114], ["Ga", 0.8333, 0.6667, 0.1114], ["Ga", 0.8333, 0.1667, 0.1114], ["N", 0.1667, 0.6667, 0.1251], ["N", 0.3333, 1.0, 0.1251], ["N", 0.1667, 0.1667, 0.1251], ["N", 0.3333, 0.5, 0.1251], ["N", 0.5, 0.8333, 0.1251], ["N", 0.5, 0.3333, 0.1251], ["N", 0.6667, 0.6667, 0.1251], ["N", 0.8333, 1.0, 0.1251], ["N", 0.6667, 0.1667, 0.1251], ["N", 0.8333, 0.5, 0.1251], ["N", 0.0, 0.8333, 0.1251], ["N", 1.0, 0.3333, 0.1251], ["Ga", 0.1667, 0.6667, 0.1671], ["Ga", 0.3333, 1.0, 0.1671], ["Ga", 0.1667, 0.1667, 0.1671], ["Ga", 0.3333, 0.5, 0.1671], ["Ga", 0.5, 0.8333, 0.1671], ["Ga", 0.5, 0.3333, 0.1671], ["Ga", 0.6667, 0.6667, 0.1671], ["Ga", 0.8333, 1.0, 0.1671], ["Ga", 0.6667, 0.1667, 0.1671], ["Ga", 0.8333, 0.5, 0.1671], ["Ga", 0.0, 0.8333, 0.1671], ["Ga", 1.0, 0.3333, 0.1671], ["N", 0.0, 0.5, 0.1808], ["N", 0.1667, 0.8333, 0.1808], ["N", 0.0, 0.0, 0.1808], ["N", 0.1667, 0.3333, 0.1808], ["N", 0.3333, 0.6667, 0.1808], ["N", 0.3333, 0.1667, 0.1808], ["N", 0.5, 0.5, 0.1808], ["N", 0.6667, 0.8333, 0.1808], ["N", 0.5, 0.0, 0.1808], ["N", 0.6667, 0.3333, 0.1808], ["N", 0.8333, 0.6667, 0.1808], ["N", 0.8333, 0.1667, 0.1808], ["Ga", 0.0, 0.5, 0.2228], ["Ga", 0.1667, 0.8333, 0.2228], ["Ga", 0.0, 0.0, 0.2228], ["Ga", 0.1667, 0.3333, 0.2228], ["Ga", 0.3333, 0.6667, 0.2228], ["Ga", 0.3333, 0.1667, 0.2228], ["Ga", 0.5, 0.5, 0.2228], ["Ga", 0.6667, 0.8333, 0.2228], ["Ga", 0.5, 0.0, 0.2228], ["Ga", 0.6667, 0.3333, 0.2228], ["Ga", 0.8333, 0.6667, 0.2228], ["Ga", 0.8333, 0.1667, 0.2228], ["N", 0.1667, 0.6667, 0.2366], ["N", 0.3333, 1.0, 0.2366], ["N", 0.1667, 0.1667, 0.2366], ["N", 0.3333, 0.5, 0.2366], ["N", 0.5, 0.8333, 0.2366], ["N", 0.5, 0.3333, 0.2366], ["N", 0.6667, 0.6667, 0.2366], ["N", 0.8333, 1.0, 0.2366], ["N", 0.6667, 0.1667, 0.2366], ["N", 0.8333, 0.5, 0.2366], ["N", 0.0, 0.8333, 0.2366], ["N", 1.0, 0.3333, 0.2366], ["H", 0.3333, 1.0, 0.2584], ["H", 0.1667, 0.1667, 0.2584], ["H", 0.3333, 0.5, 0.2584], ["H", 0.5, 0.8333, 0.2584], ["H", 0.6667, 0.6667, 0.2584], ["H", 0.6667, 0.1667, 0.2584], ["H", 0.8333, 0.5, 0.2584], ["H", 0.0, 0.8333, 0.2584], ["H", 1.0, 0.3333, 0.2584], ["O", 0.1908, 0.8759, 0.9626], ["O", 0.3546, 0.0362, 0.9128], ["Ta", 0.9783, 0.7742, 0.8918], ["P", 0.1095, 0.2423, 0.658], ["O", 0.8672, 0.8612, 0.7758], ["O", 0.8973, 0.2225, 0.7771], ["Ta", 0.0492, 0.0083, 0.7706], ["O", 0.4656, 0.4292, 0.6392], ["Ta", 0.2049, 0.0253, 0.9422], ["P", 0.9652, 0.8349, 0.6677], ["P", 0.6568, 0.9919, 0.9498], ["O", 0.637, 0.9146, 0.7557], ["Ta", 0.7352, 0.7071, 0.7986], ["O", 0.7333, 0.6162, 0.6435], ["O", 0.8687, 0.5997, 0.867], ["O", 0.8884, 0.4025, 0.9187], ["O", 0.0772, 0.9424, 0.9099], ["O", 0.5874, 0.5675, 0.9551], ["O", 0.9758, 0.8813, 0.8584], ["O", 0.1751, 0.5176, 0.7997], ["O", 0.2484, 0.8517, 0.7396], ["P", 0.9304, 0.9707, 0.84], ["O", 0.9568, 0.8538, 0.6352], ["O", 0.3901, 0.7739, 0.7725], ["P", 0.728, 0.6088, 0.9402], ["P", 0.5255, 0.3781, 0.7932], ["P", 0.9601, 0.2307, 0.7471], ["O", 0.2158, 0.6265, 0.8947], ["O", 0.7049, 0.6264, 0.7588], ["O", 0.7871, 0.8437, 0.828], ["O", 0.0186, 0.1093, 0.642], ["O", 0.4987, 0.6637, 0.741], ["O", 0.2659, 0.6437, 0.9557], ["Ta", 0.5672, 0.1887, 0.8224], ["Ta", 0.0994, 0.5609, 0.9327], ["P", 0.9112, 0.3304, 0.6584], ["O", 0.6225, 0.7662, 0.6435], ["O", 0.8124, 0.2051, 0.6404], ["O", 0.5486, 0.1378, 0.8621], ["Ta", 0.3225, 0.9139, 0.7781], ["O", 0.4973, 0.0487, 0.7601], ["P", 0.153, 0.6174, 0.8157], ["O", 0.0069, 0.3714, 0.7322], ["O", 0.4721, 0.3915, 0.7632], ["O", 0.676, 0.1263, 0.8037], ["O", 0.2115, 0.3413, 0.9629], ["O", 0.9648, 0.7036, 0.6781], ["O", 0.821, 0.8228, 0.6779], ["O", 0.068, 0.1774, 0.7509], ["O", 0.1512, 0.7936, 0.871], ["O", 0.637, 0.3354, 0.789], ["O", 0.6042, 0.3026, 0.64], ["Ta", 0.5712, 0.5342, 0.7312], ["O", 0.5301, 0.9994, 0.9621], ["O", 0.996, 0.6194, 0.7269], ["O", 0.7908, 0.7144, 0.9153], ["O", 0.1805, 0.8289, 0.6362], ["O", 0.2138, 0.0074, 0.7782], ["O", 0.9925, 0.4634, 0.641], ["O", 0.308, 0.6948, 0.6423], ["P", 0.5203, 0.769, 0.7652], ["O", 0.6571, 0.8595, 0.9601], ["O", 0.3791, 0.3964, 0.715], ["O", 0.0029, 0.5424, 0.8314], ["O", 0.4118, 0.0124, 0.8134], ["O", 0.83, 0.1164, 0.731], ["P", 0.6839, 0.6965, 0.663], ["O", 0.1115, 0.3818, 0.9182], ["O", 0.7361, 0.2843, 0.7435], ["O", 0.0902, 0.9498, 0.683], ["O", 0.2861, 0.13, 0.7206], ["Ta", 0.1107, 0.8124, 0.7133], ["O", 0.26, 0.6806, 0.8426], ["O", 0.1969, 0.2298, 0.6822], ["O", 0.7026, 0.4709, 0.9239], ["O", 0.1704, 0.7489, 0.8002], ["O", 0.0353, 0.6809, 0.9196], ["P", 0.7461, 0.3569, 0.9309], ["O", 0.4416, 0.956, 0.6425], ["O", 0.5955, 0.6169, 0.6887], ["O", 0.0284, 0.0281, 0.8126], ["O", 0.8423, 0.6534, 0.9629], ["O", 0.7958, 0.1215, 0.9593], ["O", 0.7443, 0.3821, 0.8384], ["O", 0.4498, 0.2755, 0.6813], ["O", 0.8469, 0.6262, 0.8142], ["P", 0.176, 0.3074, 0.9321], ["O", 0.5727, 0.731, 0.7921], ["O", 0.1982, 0.3618, 0.6379], ["O", 0.4274, 0.2599, 0.8138], ["O", 0.914, 0.0762, 0.8555], ["O", 0.7199, 0.3291, 0.9628], ["P", 0.8579, 0.5331, 0.8379], ["O", 0.2173, 0.2201, 0.916], ["O", 0.5794, 0.5167, 0.8092], ["P", 0.3011, 0.826, 0.6523], ["P", 0.3242, 0.2515, 0.7028], ["O", 0.3538, 0.177, 0.9619], ["O", 0.3385, 0.1673, 0.6363], ["P", 0.4675, 0.2969, 0.6482], ["O", 0.6372, 0.2293, 0.9145], ["O", 0.014, 0.29, 0.6744], ["O", 0.6333, 0.9865, 0.9171], ["O", 0.9991, 0.4992, 0.9659], ["O", 0.0575, 0.0347, 0.9618], ["O", 0.4044, 0.8616, 0.8785], ["O", 0.8366, 0.3569, 0.683], ["P", 0.2549, 0.7415, 0.8729], ["Ta", 0.5099, 0.0482, 0.8976], ["O", 0.0344, 0.8946, 0.7367], ["Ta", 0.6921, 0.1114, 0.763], ["Ta", 0.8489, 0.4354, 0.7206], ["O", 0.2665, 0.8237, 0.6839], ["O", 0.701, 0.4744, 0.7165]]}, "structure_after_r2scan": {"lattice_angstrom": [[9.567, 5.524, 0.0], [-9.567, 5.524, 0.0], [0.0, 0.0, 46.623]], "sites_fractional": [["Ga", 0.9975, 0.4966, 0.6008], ["Ga", 0.1584, 0.8285, 0.5991], ["Ga", 0.9995, 0.9989, 0.6055], ["Ga", 0.1677, 0.3334, 0.5991], ["Ga", 0.3282, 0.6657, 0.6034], ["Ga", 0.3284, 0.161, 0.5974], ["Ga", 0.4951, 0.4931, 0.6011], ["Ga", 0.6591, 0.8253, 0.6037], ["Ga", 0.4894, 0.9926, 0.6039], ["Ga", 0.658, 0.3268, 0.6016], ["Ga", 0.8259, 0.667, 0.6038], ["Ga", 0.829, 0.1651, 0.602], ["N", 0.162, 0.66, 0.5872], ["N", 0.3293, 0.995, 0.5866], ["N", 0.1605, 0.1618, 0.5875], ["N", 0.334, 0.5034, 0.5881], ["N", 0.4975, 0.8309, 0.5892], ["N", 0.4969, 0.3304, 0.5858], ["N", 0.6601, 0.6622, 0.5882], ["N", 0.829, 0.9955, 0.5912], ["N", 0.6585, 0.1595, 0.5891], ["N", 0.8275, 0.4974, 0.5903], ["N", 0.9916, 0.8268, 0.5865], ["N", 0.9965, 0.3287, 0.5876], ["Ga", 0.1666, 0.6657, 0.5459], ["Ga", 0.3337, 0.999, 0.5454], ["Ga", 0.1646, 0.1648, 0.5458], ["Ga", 0.3345, 0.5019, 0.5461], ["Ga", 0.5, 0.8332, 0.547], ["Ga", 0.5003, 0.3338, 0.545], ["Ga", 0.6663, 0.6665, 0.5464], ["Ga", 0.8332, 0.9988, 0.5476], ["Ga", 0.6647, 0.1651, 0.5467], ["Ga", 0.8325, 0.5008, 0.547], ["Ga", 0.9985, 0.8324, 0.5458], ["Ga", 0.9993, 0.3327, 0.5458], ["N", 0.0, 0.5, 0.5324], ["N", 0.1667, 0.8333, 0.5324], ["N", 0.0, 0.0, 0.5324], ["N", 0.1667, 0.3333, 0.5324], ["N", 0.3333, 0.6667, 0.5324], ["N", 0.3333, 0.1667, 0.5324], ["N", 0.5, 0.5, 0.5324], ["N", 0.6667, 0.8333, 0.5324], ["N", 0.5, 0.0, 0.5324], ["N", 0.6667, 0.3333, 0.5324], ["N", 0.8333, 0.6667, 0.5324], ["N", 0.8333, 0.1667, 0.5324], ["Ga", 0.0, 0.5, 0.4904], ["Ga", 0.1667, 0.8333, 0.4904], ["Ga", 0.0, 0.0, 0.4904], ["Ga", 0.1667, 0.3333, 0.4904], ["Ga", 0.3333, 0.6667, 0.4904], ["Ga", 0.3333, 0.1667, 0.4904], ["Ga", 0.5, 0.5, 0.4904], ["Ga", 0.6667, 0.8333, 0.4904], ["Ga", 0.5, 0.0, 0.4904], ["Ga", 0.6667, 0.3333, 0.4904], ["Ga", 0.8333, 0.6667, 0.4904], ["Ga", 0.8333, 0.1667, 0.4904], ["N", 0.1667, 0.6667, 0.4767], ["N", 0.3333, 1.0, 0.4767], ["N", 0.1667, 0.1667, 0.4767], ["N", 0.3333, 0.5, 0.4767], ["N", 0.5, 0.8333, 0.4767], ["N", 0.5, 0.3333, 0.4767], ["N", 0.6667, 0.6667, 0.4767], ["N", 0.8333, 1.0, 0.4767], ["N", 0.6667, 0.1667, 0.4767], ["N", 0.8333, 0.5, 0.4767], ["N", 0.0, 0.8333, 0.4767], ["N", 1.0, 0.3333, 0.4767], ["Ga", 0.1667, 0.6667, 0.4347], ["Ga", 0.3333, 1.0, 0.4347], ["Ga", 0.1667, 0.1667, 0.4347], ["Ga", 0.3333, 0.5, 0.4347], ["Ga", 0.5, 0.8333, 0.4347], ["Ga", 0.5, 0.3333, 0.4347], ["Ga", 0.6667, 0.6667, 0.4347], ["Ga", 0.8333, 1.0, 0.4347], ["Ga", 0.6667, 0.1667, 0.4347], ["Ga", 0.8333, 0.5, 0.4347], ["Ga", 0.0, 0.8333, 0.4347], ["Ga", 1.0, 0.3333, 0.4347], ["N", 0.0, 0.5, 0.421], ["N", 0.1667, 0.8333, 0.421], ["N", 0.0, 0.0, 0.421], ["N", 0.1667, 0.3333, 0.421], ["N", 0.3333, 0.6667, 0.421], ["N", 0.3333, 0.1667, 0.421], ["N", 0.5, 0.5, 0.421], ["N", 0.6667, 0.8333, 0.421], ["N", 0.5, 0.0, 0.421], ["N", 0.6667, 0.3333, 0.421], ["N", 0.8333, 0.6667, 0.421], ["N", 0.8333, 0.1667, 0.421], ["Ga", 0.0, 0.5, 0.379], ["Ga", 0.1667, 0.8333, 0.379], ["Ga", 0.0, 0.0, 0.379], ["Ga", 0.1667, 0.3333, 0.379], ["Ga", 0.3333, 0.6667, 0.379], ["Ga", 0.3333, 0.1667, 0.379], ["Ga", 0.5, 0.5, 0.379], ["Ga", 0.6667, 0.8333, 0.379], ["Ga", 0.5, 0.0, 0.379], ["Ga", 0.6667, 0.3333, 0.379], ["Ga", 0.8333, 0.6667, 0.379], ["Ga", 0.8333, 0.1667, 0.379], ["N", 0.1667, 0.6667, 0.3652], ["N", 0.3333, 1.0, 0.3652], ["N", 0.1667, 0.1667, 0.3652], ["N", 0.3333, 0.5, 0.3652], ["N", 0.5, 0.8333, 0.3652], ["N", 0.5, 0.3333, 0.3652], ["N", 0.6667, 0.6667, 0.3652], ["N", 0.8333, 1.0, 0.3652], ["N", 0.6667, 0.1667, 0.3652], ["N", 0.8333, 0.5, 0.3652], ["N", 0.0, 0.8333, 0.3652], ["N", 1.0, 0.3333, 0.3652], ["H", 0.3333, 1.0, 0.3434], ["H", 0.1667, 0.1667, 0.3434], ["H", 0.3333, 0.5, 0.3434], ["H", 0.5, 0.8333, 0.3434], ["H", 0.6667, 0.6667, 0.3434], ["H", 0.6667, 0.1667, 0.3434], ["H", 0.8333, 0.5, 0.3434], ["H", 0.0, 0.8333, 0.3434], ["H", 1.0, 0.3333, 0.3434], ["Ga", 0.0018, 0.5033, 0.0037], ["Ga", 0.1718, 0.8391, 0.0008], ["Ga", 0.0075, 0.0048, 0.0002], ["Ga", 0.1715, 0.3348, 0.0027], ["Ga", 0.3247, 0.6667, 0.9944], ["Ga", 0.3408, 0.1742, 0.0009], ["Ga", 0.5162, 0.5122, 0.996], ["Ga", 0.6673, 0.8377, 0.9998], ["Ga", 0.5013, 0.0015, 0.0015], ["Ga", 0.6753, 0.3362, 0.0008], ["Ga", 0.8397, 0.67, 0.0022], ["Ga", 0.8326, 0.1657, 0.999], ["N", 0.171, 0.6723, 0.0144], ["N", 0.3394, 0.0065, 0.0147], ["N", 0.1732, 0.1714, 0.0153], ["N", 0.3429, 0.5072, 0.0102], ["N", 0.4948, 0.8285, 0.0128], ["N", 0.5104, 0.3447, 0.0122], ["N", 0.6722, 0.6743, 0.0132], ["N", 0.8376, 0.0021, 0.0132], ["N", 0.6701, 0.1682, 0.0145], ["N", 0.8349, 0.5026, 0.0158], ["N", 0.0044, 0.837, 0.0144], ["N", 0.0007, 0.3311, 0.0136], ["Ga", 0.1689, 0.6686, 0.0557], ["Ga", 0.3343, 0.0009, 0.056], ["Ga", 0.1673, 0.1666, 0.0563], ["Ga", 0.3365, 0.5032, 0.0541], ["Ga", 0.4981, 0.8315, 0.0548], ["Ga", 0.5017, 0.3357, 0.0549], ["Ga", 0.6668, 0.6676, 0.0553], ["Ga", 0.834, 0.0003, 0.0552], ["Ga", 0.6672, 0.1668, 0.0559], ["Ga", 0.833, 0.5002, 0.0567], ["Ga", 0.0009, 0.8341, 0.0559], ["Ga", 0.9991, 0.3317, 0.0558], ["N", 0.0, 0.5, 0.0694], ["N", 0.1667, 0.8333, 0.0694], ["N", 0.0, 0.0, 0.0694], ["N", 0.1667, 0.3333, 0.0694], ["N", 0.3333, 0.6667, 0.0694], ["N", 0.3333, 0.1667, 0.0694], ["N", 0.5, 0.5, 0.0694], ["N", 0.6667, 0.8333, 0.0694], ["N", 0.5, 0.0, 0.0694], ["N", 0.6667, 0.3333, 0.0694], ["N", 0.8333, 0.6667, 0.0694], ["N", 0.8333, 0.1667, 0.0694], ["Ga", 0.0, 0.5, 0.1114], ["Ga", 0.1667, 0.8333, 0.1114], ["Ga", 0.0, 0.0, 0.1114], ["Ga", 0.1667, 0.3333, 0.1114], ["Ga", 0.3333, 0.6667, 0.1114], ["Ga", 0.3333, 0.1667, 0.1114], ["Ga", 0.5, 0.5, 0.1114], ["Ga", 0.6667, 0.8333, 0.1114], ["Ga", 0.5, 0.0, 0.1114], ["Ga", 0.6667, 0.3333, 0.1114], ["Ga", 0.8333, 0.6667, 0.1114], ["Ga", 0.8333, 0.1667, 0.1114], ["N", 0.1667, 0.6667, 0.1251], ["N", 0.3333, 1.0, 0.1251], ["N", 0.1667, 0.1667, 0.1251], ["N", 0.3333, 0.5, 0.1251], ["N", 0.5, 0.8333, 0.1251], ["N", 0.5, 0.3333, 0.1251], ["N", 0.6667, 0.6667, 0.1251], ["N", 0.8333, 1.0, 0.1251], ["N", 0.6667, 0.1667, 0.1251], ["N", 0.8333, 0.5, 0.1251], ["N", 0.0, 0.8333, 0.1251], ["N", 1.0, 0.3333, 0.1251], ["Ga", 0.1667, 0.6667, 0.1671], ["Ga", 0.3333, 1.0, 0.1671], ["Ga", 0.1667, 0.1667, 0.1671], ["Ga", 0.3333, 0.5, 0.1671], ["Ga", 0.5, 0.8333, 0.1671], ["Ga", 0.5, 0.3333, 0.1671], ["Ga", 0.6667, 0.6667, 0.1671], ["Ga", 0.8333, 1.0, 0.1671], ["Ga", 0.6667, 0.1667, 0.1671], ["Ga", 0.8333, 0.5, 0.1671], ["Ga", 0.0, 0.8333, 0.1671], ["Ga", 1.0, 0.3333, 0.1671], ["N", 0.0, 0.5, 0.1808], ["N", 0.1667, 0.8333, 0.1808], ["N", 0.0, 0.0, 0.1808], ["N", 0.1667, 0.3333, 0.1808], ["N", 0.3333, 0.6667, 0.1808], ["N", 0.3333, 0.1667, 0.1808], ["N", 0.5, 0.5, 0.1808], ["N", 0.6667, 0.8333, 0.1808], ["N", 0.5, 0.0, 0.1808], ["N", 0.6667, 0.3333, 0.1808], ["N", 0.8333, 0.6667, 0.1808], ["N", 0.8333, 0.1667, 0.1808], ["Ga", 0.0, 0.5, 0.2228], ["Ga", 0.1667, 0.8333, 0.2228], ["Ga", 0.0, 0.0, 0.2228], ["Ga", 0.1667, 0.3333, 0.2228], ["Ga", 0.3333, 0.6667, 0.2228], ["Ga", 0.3333, 0.1667, 0.2228], ["Ga", 0.5, 0.5, 0.2228], ["Ga", 0.6667, 0.8333, 0.2228], ["Ga", 0.5, 0.0, 0.2228], ["Ga", 0.6667, 0.3333, 0.2228], ["Ga", 0.8333, 0.6667, 0.2228], ["Ga", 0.8333, 0.1667, 0.2228], ["N", 0.1667, 0.6667, 0.2366], ["N", 0.3333, 1.0, 0.2366], ["N", 0.1667, 0.1667, 0.2366], ["N", 0.3333, 0.5, 0.2366], ["N", 0.5, 0.8333, 0.2366], ["N", 0.5, 0.3333, 0.2366], ["N", 0.6667, 0.6667, 0.2366], ["N", 0.8333, 1.0, 0.2366], ["N", 0.6667, 0.1667, 0.2366], ["N", 0.8333, 0.5, 0.2366], ["N", 0.0, 0.8333, 0.2366], ["N", 1.0, 0.3333, 0.2366], ["H", 0.3333, 1.0, 0.2584], ["H", 0.1667, 0.1667, 0.2584], ["H", 0.3333, 0.5, 0.2584], ["H", 0.5, 0.8333, 0.2584], ["H", 0.6667, 0.6667, 0.2584], ["H", 0.6667, 0.1667, 0.2584], ["H", 0.8333, 0.5, 0.2584], ["H", 0.0, 0.8333, 0.2584], ["H", 1.0, 0.3333, 0.2584], ["O", 0.196, 0.8781, 0.9624], ["O", 0.3568, 0.0394, 0.9131], ["Ta", 0.9791, 0.7789, 0.891], ["P", 0.1125, 0.2537, 0.6583], ["O", 0.8727, 0.8723, 0.7759], ["O", 0.8962, 0.2332, 0.7774], ["Ta", 0.0543, 0.0171, 0.7705], ["O", 0.4774, 0.4397, 0.6402], ["Ta", 0.2038, 0.0261, 0.9423], ["P", 0.9912, 0.8548, 0.668], ["P", 0.6544, 0.993, 0.9496], ["O", 0.6354, 0.921, 0.7562], ["Ta", 0.7385, 0.7153, 0.7979], ["O", 0.7555, 0.6401, 0.6428], ["O", 0.8647, 0.6036, 0.8672], ["O", 0.8907, 0.4043, 0.9191], ["O", 0.0773, 0.9447, 0.9102], ["O", 0.5889, 0.5696, 0.9551], ["O", 0.9767, 0.8878, 0.8584], ["O", 0.168, 0.5167, 0.8], ["O", 0.2575, 0.861, 0.7405], ["P", 0.9325, 0.9776, 0.8397], ["O", 0.9983, 0.8861, 0.6363], ["O", 0.3906, 0.7775, 0.7743], ["P", 0.7296, 0.6125, 0.94], ["P", 0.5352, 0.3853, 0.7905], ["P", 0.96, 0.2371, 0.7478], ["O", 0.2244, 0.6415, 0.8957], ["O", 0.7117, 0.6425, 0.7577], ["O", 0.7898, 0.8504, 0.8278], ["O", 0.0176, 0.1232, 0.6422], ["O", 0.4987, 0.6701, 0.7413], ["O", 0.2674, 0.6451, 0.9559], ["Ta", 0.5678, 0.1949, 0.8218], ["Ta", 0.1007, 0.5663, 0.9321], ["P", 0.9146, 0.3404, 0.6582], ["O", 0.6436, 0.789, 0.6437], ["O", 0.8157, 0.2143, 0.6405], ["O", 0.5496, 0.149, 0.8619], ["Ta", 0.3235, 0.9178, 0.7801], ["O", 0.4969, 0.0564, 0.7622], ["P", 0.149, 0.618, 0.8161], ["O", 0.0049, 0.3767, 0.7325], ["O", 0.4857, 0.4006, 0.7604], ["O", 0.6766, 0.1301, 0.8043], ["O", 0.1716, 0.3242, 0.9625], ["O", 0.977, 0.717, 0.6782], ["O", 0.8466, 0.8475, 0.6768], ["O", 0.0703, 0.1887, 0.7522], ["O", 0.1513, 0.7981, 0.8707], ["O", 0.6485, 0.3442, 0.788], ["O", 0.6048, 0.3034, 0.6408], ["Ta", 0.582, 0.5493, 0.7296], ["O", 0.5291, 0.0013, 0.9624], ["O", 0.9999, 0.6242, 0.7281], ["O", 0.7902, 0.7186, 0.9154], ["O", 0.1862, 0.8206, 0.6371], ["O", 0.2136, 0.0088, 0.7798], ["O", 0.9963, 0.4725, 0.6406], ["O", 0.32, 0.6939, 0.6427], ["P", 0.5204, 0.7743, 0.7655], ["O", 0.6543, 0.8606, 0.9601], ["O", 0.388, 0.4205, 0.7122], ["O", 0.001, 0.5457, 0.8326], ["O", 0.4109, 0.0135, 0.8152], ["O", 0.8321, 0.12, 0.732], ["P", 0.7086, 0.7216, 0.6625], ["O", 0.1219, 0.3962, 0.9156], ["O", 0.7324, 0.2856, 0.7418], ["O", 0.1144, 0.9619, 0.6853], ["O", 0.29, 0.1584, 0.7242], ["Ta", 0.1185, 0.816, 0.7145], ["O", 0.2569, 0.6789, 0.843], ["O", 0.1965, 0.2379, 0.683], ["O", 0.7058, 0.4749, 0.924], ["O", 0.1674, 0.7508, 0.8013], ["O", 0.0328, 0.683, 0.9193], ["P", 0.7481, 0.3605, 0.931], ["O", 0.4468, 0.956, 0.6431], ["O", 0.6212, 0.6424, 0.6883], ["O", 0.0326, 0.0373, 0.8128], ["O", 0.8428, 0.6569, 0.963], ["O", 0.7939, 0.1216, 0.9593], ["O", 0.7416, 0.388, 0.8384], ["O", 0.4483, 0.2785, 0.682], ["O", 0.8486, 0.6331, 0.8143], ["P", 0.1672, 0.3086, 0.931], ["O", 0.5762, 0.7379, 0.7923], ["O", 0.2055, 0.3712, 0.6382], ["O", 0.4322, 0.2645, 0.8102], ["O", 0.9155, 0.0817, 0.8556], ["O", 0.7241, 0.3349, 0.9631], ["P", 0.8562, 0.5382, 0.8379], ["O", 0.2104, 0.219, 0.9166], ["O", 0.5828, 0.5211, 0.8071], ["P", 0.3092, 0.8227, 0.6531], ["P", 0.3276, 0.2694, 0.7035], ["O", 0.3489, 0.1819, 0.9621], ["O", 0.3394, 0.1758, 0.6368], ["P", 0.4702, 0.3025, 0.649], ["O", 0.6383, 0.2322, 0.9153], ["O", 0.0194, 0.3048, 0.6746], ["O", 0.6301, 0.9875, 0.917], ["O", 0.0026, 0.5065, 0.9658], ["O", 0.0543, 0.0245, 0.9626], ["O", 0.4068, 0.8707, 0.8766], ["O", 0.8394, 0.3672, 0.6825], ["P", 0.2575, 0.7486, 0.8724], ["Ta", 0.5107, 0.054, 0.8968], ["O", 0.0419, 0.8997, 0.7374], ["Ta", 0.6917, 0.1179, 0.7632], ["Ta", 0.8532, 0.4407, 0.7206], ["O", 0.2764, 0.8191, 0.6848], ["O", 0.7076, 0.4844, 0.7163]]}, "definitions": "The barrier for holes is the channel's valence edge less the insulator's, and that for electrons is the insulator's conduction edge less the channel's. By our own rule, the glass's valence edge passes over one filled level for every 20 anions, which in oxides usually puts it 0.2 to 0.7 eV under the highest, and with nitrogen can put it further. Its conduction edge passes over up to as many empty levels that are spread over fewer than ten atoms.", "notes_on_the_results": {"known_limit": "Against 12 measured cases on GaN and SiC, ten of this method's conduction edges were within about 0.8 eV, as often high as low. MgO's was about 3 eV too low, and that of an oxide of Al and Ti 1.5 eV too high. So a change in the barrier for electrons between insulators was no better than predicting none. "}, "run_times": ["r²SCAN and HSE06 on the channel's crystal (4 atoms): 11 s on 16 vCPUs (Intel Xeon).", "melt, quench and vibrations of the glass with PET-MAD, 6 runs (105 atoms): 1,530 to 1,684 s each on 4 vCPUs (AMD EPYC).", "r²SCAN relaxation of the glass in the DFT code, 6 runs (105 atoms): 184 to 747 s each on 16 vCPUs (AMD EPYC).", "levels of the glass in the DFT code, once with HSE06 and twice with dielectric-dependent PBE0, 6 runs (105 atoms): 225 to 333 s each on 16 vCPUs (AMD EPYC).", "melt and quench of the insulator on the channel with PET-MAD, 10 runs (282 atoms): 1,010 to 1,637 s each on 16 vCPUs (AMD EPYC, Intel Xeon).", "r²SCAN relaxation of the stack in the DFT code, 10 runs (372 atoms): 543 to 917 s each on 16 vCPUs (AMD EPYC)."]}